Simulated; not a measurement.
{"material": "amorphous SiO₂/largely crystalline HfO₂ with an oxide layer of 50% Al and 50% Ba", "family": "dipole layers between amorphous silica and largely crystalline hafnia", "design": {"dopant": "Ba", "codopant": "Al", "share": 50}, "added_cations_1e14_per_cm2": {"Al": 3.63, "Ba": 3.63}, "method": "Learned potentials made this structure. NEP89 quenched the two films, and PET-MAD relaxed them, and then, with every mass set to 25 u, melted the middle of the stack at 5000 K, held it at 3200 K for 4.5 ps, cooled it to 1400 K in 9 ps and then to 100 K, and relaxed it. r²SCAN at 500 eV (PAW, Γ point, dipole correction) then relaxed it for up to 12 steps, towards 0.12 eV/Å. Atoms tagged 0 stayed where the potentials put them, and those tagged 2 moved as one body. The undoped stacks' and crystalline oxides' values were calculated beforehand in the DFT code, with the same PAW files. A threshold shift is the vacuum step of a blank, which is the same stack with a layer of HfO₂, less this stack's.", "check_against_measurements": "This method missed its check: for six elements, differences between mean shifts were 0.32 V off, where 0.25 was allowed and predicting no change gives 0.44. That supports a large change's direction, and not its size. The other quantities are unchecked. Measured with Al alone, in other stacks: +40 mV for each 10¹⁴/cm² (Suarez-Segovia et al., IEEE Electron Device Letters), and +0.12 V for 0.56 nm of its oxide (Zheng et al., IEEE Transactions on Electron Devices, 2022). No measured shift was compared for Ba.", "limits": "There is no silicon channel, gate metal or fixed charge, and the layer was put at the interface by hand. The potentials have no explicit long-range electrostatics. PET-MAD's energies favour large dipoles more than r²SCAN's do, so it probably exaggerates differences between layers. The slab's free faces can set its gap. The melt's height is fixed by an assumed volume for each oxide, which the added thickness mostly repeats.", "note": "This is one small glass. Its step scatters from glass to glass by 0.6 to 1.2 V, depending on the layer, so only the mean of many is a prediction. A state's shares are as the DFT code divides it among the atoms, and another division would give other shares.", "zero_of_the_shifts": "The blank only adds HfO₂ to HfO₂, which should shift nothing, yet its vacuum step lies 0.26 ± 0.05 V from that of the stack with no layer, for an unknown cause. So the zero of these shifts is unsure by about that much, and those from the blank were mostly more negative than the measured ones.", "threshold_shift_of_all_cells_V": {"mean": -0.695, "standard_error": 0.081, "cells": 128, "mean_from_the_stack_with_no_layer": -0.43}, "r2SCAN": {"vacuum_step_hafnia_less_silica_eV": -0.377, "slab_gap_eV": 4.168, "highest_filled_state_shares": {"Si": 0.03, "O": 0.93, "Hf": 0.02, "Al": 0.0, "Ba": 0.02}, "lowest_empty_state_shares": {"Si": 0.06, "O": 0.6, "Hf": 0.21, "Al": 0.05, "Ba": 0.08}, "threshold_shift_V": -1.151, "largest_force_left_eV_per_angstrom": 0.069, "dopants": {"Al": {"effective_coordination_number": 3.97, "oxygen_bond_angstrom": 1.765, "share_of_its_oxygens_on_Si": 0.23, "share_of_its_oxygens_on_Hf": 0.62}, "Ba": {"effective_coordination_number": 5.53, "oxygen_bond_angstrom": 2.675, "share_of_its_oxygens_on_Si": 0.3, "share_of_its_oxygens_on_Hf": 0.74}}, "Si_O_Si_bridges": 44, "oxygens_on_one_Si": 8, "O_O_bonds": 0}, "structure_from_the_learned_potentials": {"cell_angstrom": [10.5, 10.5, 29.0], "elements": "Si O O O O O O O O O Si O Si O O Si Si Si O O O O Si O O O O O Si O O Si O O O Si Si O O O O O O O O Si O Si O O Si Si Si O Si Si Si Si O O Si O O Si O O O Si O O Si O O O Hf Hf Hf O O Hf Hf O O O O Hf O O O Hf O O Hf O O O Hf O O Hf Hf Hf O Hf O O O O Hf O Hf O O O Hf Hf O O O O Hf O Hf O Hf O O O O Hf O O O O O O O Hf O O O O Hf Hf Al O O O Al O O O O Al O O Ba Ba O Al Ba Ba", "tags": "101111111000101100001001001001001111110001001000101111111000110011000111211211111111222211121212121221211221222221112122212122121222112111211222111111111111111111", "positions_angstrom": [[6.801, 4.322, 11.649], [1.604, 3.578, 8.573], [9.052, 1.702, 9.415], [10.425, 3.487, 10.681], [9.966, 6.881, 11.78], [7.5, 8.072, 11.662], [8.176, 9.802, 9.899], [5.843, 4.692, 10.362], [5.619, 9.638, 10.455], [5.848, 6.997, 8.936], [1.526, 3.075, 7.04], [8.261, 9.441, 5.309], [9.198, 2.466, 10.802], [1.726, 1.472, 6.975], [0.751, 7.91, 9.787], [0.896, 6.858, 10.988], [8.939, 3.014, 5.955], [4.393, 4.19, 6.982], [9.164, 0.213, 7.432], [5.529, 4.785, 5.924], [3.834, 1.109, 10.217], [5.599, 0.946, 6.137], [9.341, 0.075, 5.814], [0.157, 9.888, 12.954], [7.541, 5.536, 7.493], [2.897, 3.779, 6.376], [3.577, 4.136, 14.558], [0.413, 10.182, 5.552], [8.28, 0.438, 8.752], [1.974, 7.162, 12.155], [4.138, 5.215, 8.215], [7.196, 8.347, 5.941], [1.324, 5.513, 10.261], [7.221, 10.477, 12.394], [0.697, 10.439, 10.241], [0.576, 0.41, 11.793], [1.483, 9.274, 9.4], [5.06, 5.873, 15.904], [1.435, 9.415, 7.792], [3.192, 10.084, 5.904], [8.231, 4.339, 5.252], [8.234, 1.013, 15.249], [5.116, 2.912, 7.678], [6.744, 0.899, 8.467], [8.436, 6.693, 9.643], [7.1, 5.345, 5.934], [7.702, 2.66, 6.979], [7.386, 6.855, 8.437], [2.997, 9.174, 9.945], [7.171, 6.848, 5.253], [1.372, 3.935, 10.11], [4.912, 5.804, 9.568], [3.205, 1.912, 11.476], [7.796, 3.1, 11.228], [4.283, 10.132, 9.721], [8.43, 6.824, 11.254], [7.081, 9.529, 11.087], [1.708, 10.411, 6.536], [7.702, 8.119, 7.47], [9.097, 1.572, 5.163], [3.79, 5.776, 14.853], [4.212, 6.289, 13.359], [4.488, 10.1, 8.133], [6.295, 1.896, 7.276], [9.724, 1.392, 11.949], [1.952, 1.135, 12.166], [5.653, 8.899, 5.959], [4.717, 10.113, 6.524], [10.487, 3.394, 6.466], [2.611, 3.332, 10.96], [3.652, 7.233, 12.146], [4.011, 6.509, 10.704], [4.703, 5.929, 23.837], [3.726, 7.474, 17.93], [4.91, 5.785, 17.966], [6.142, 9.432, 22.31], [8.768, 10.439, 13.683], [3.865, 3.814, 17.53], [2.475, 6.336, 15.472], [7.771, 0.697, 19.683], [2.531, 7.56, 19.632], [1.275, 0.281, 18.037], [6.33, 2.362, 20.206], [6.724, 5.954, 20.234], [2.261, 5.931, 23.785], [0.892, 2.431, 22.305], [9.954, 9.431, 23.836], [5.027, 0.682, 22.019], [1.11, 7.808, 18.185], [5.143, 2.455, 18.51], [8.887, 9.508, 20.154], [10.276, 7.681, 22.022], [4.776, 9.165, 17.84], [5.028, 7.68, 22.023], [9.95, 6.123, 16.118], [10.277, 4.182, 22.021], [10.28, 9.307, 18.723], [2.261, 2.432, 23.778], [3.578, 9.367, 19.616], [8.808, 4.18, 23.414], [6.145, 2.431, 22.315], [7.688, 4.084, 19.734], [9.954, 5.931, 23.836], [7.491, 7.803, 19.687], [3.915, 0.812, 18.032], [5.027, 4.18, 22.022], [2.303, 0.679, 21.823], [6.215, 7.408, 18.098], [0.893, 5.932, 22.31], [2.262, 9.435, 23.783], [3.555, 4.179, 23.411], [7.512, 2.434, 23.792], [7.555, 4.177, 21.83], [6.666, 1.207, 17.939], [2.288, 4.117, 19.663], [0.011, 6.032, 17.945], [7.555, 0.686, 21.83], [1.18, 2.356, 20.139], [7.554, 7.681, 21.829], [4.702, 9.43, 23.834], [3.555, 0.679, 23.408], [8.824, 2.356, 19.575], [6.142, 5.93, 22.312], [6.276, 4.193, 18.268], [3.556, 7.679, 23.412], [7.512, 9.434, 23.783], [6.323, 9.474, 19.9], [2.305, 4.183, 21.824], [1.128, 9.466, 20.243], [8.807, 7.68, 23.412], [9.956, 2.43, 23.834], [10.276, 0.68, 22.018], [1.141, 5.945, 20.167], [1.237, 4.408, 18.002], [4.703, 2.428, 23.837], [3.679, 5.676, 19.615], [8.712, 8.786, 14.557], [2.496, 0.698, 19.752], [7.512, 5.932, 23.785], [9.058, 7.634, 18.418], [9.028, 4.912, 18.633], [2.305, 7.681, 21.828], [0.892, 9.431, 22.309], [8.808, 0.68, 23.413], [7.507, 0.268, 16.673], [4.07, 8.705, 12.466], [4.293, 2.017, 12.632], [8.896, 0.037, 17.794], [2.593, 0.461, 16.847], [6.114, 3.985, 13.038], [3.425, 9.567, 16.26], [2.156, 1.914, 16.016], [4.943, 2.212, 15.364], [4.896, 3.11, 13.843], [7.776, 5.57, 11.992], [6.289, 9.534, 16.435], [7.566, 6.934, 15.77], [4.894, 10.22, 14.168], [3.657, 2.493, 19.88], [3.475, 3.04, 15.98], [0.775, 7.759, 14.582], [10.208, 2.498, 17.327]]}, "structure_after_r2SCAN": {"cell_angstrom": [10.5, 10.5, 29.0], "elements": "Si O O O O O O O O O Si O Si O O Si Si Si O O O O Si O O O O O Si O O Si O O O Si Si O O O O O O O O Si O Si O O Si Si Si O Si Si Si Si O O Si O O Si O O O Si O O Si O O O Hf Hf Hf O O Hf Hf O O O O Hf O O O Hf O O Hf O O O Hf O O Hf Hf Hf O Hf O O O O Hf O Hf O O O Hf Hf O O O O Hf O Hf O Hf O O O O Hf O O O O O O O Hf O O O O Hf Hf Al O O O Al O O O O Al O O Ba Ba O Al Ba Ba", "tags": "101111111000101100001001001001001111110001001000101111111000110011000111211211111111222211121212121221211221222221112122212122121222112111211222111111111111111111", "positions_angstrom": [[6.769, 4.308, 11.692], [1.604, 3.578, 8.573], [9.02, 1.709, 9.424], [10.388, 3.512, 10.648], [9.937, 6.854, 11.778], [7.494, 8.068, 11.637], [8.18, 9.762, 9.852], [5.837, 4.691, 10.385], [5.61, 9.571, 10.362], [5.848, 6.997, 8.936], [1.526, 3.075, 7.04], [8.261, 9.441, 5.309], [9.18, 2.477, 10.808], [1.726, 1.472, 6.975], [0.69, 7.915, 9.773], [0.861, 6.873, 10.984], [8.939, 3.014, 5.955], [4.393, 4.19, 6.982], [9.164, 0.213, 7.432], [5.529, 4.785, 5.924], [3.816, 1.078, 10.205], [5.599, 0.946, 6.137], [9.341, 0.075, 5.814], [0.115, 9.866, 12.929], [7.541, 5.536, 7.493], [2.897, 3.779, 6.376], [3.33, 3.984, 14.299], [0.413, 10.182, 5.552], [8.28, 0.438, 8.752], [1.946, 7.241, 12.117], [4.138, 5.215, 8.215], [7.196, 8.347, 5.941], [1.304, 5.523, 10.271], [7.149, 10.503, 12.269], [0.689, 10.45, 10.231], [0.574, 0.396, 11.794], [1.453, 9.266, 9.398], [4.822, 5.599, 15.733], [1.435, 9.415, 7.792], [3.192, 10.084, 5.904], [8.231, 4.339, 5.252], [7.973, 1.009, 15.022], [5.116, 2.912, 7.678], [6.744, 0.899, 8.467], [8.423, 6.65, 9.645], [7.1, 5.345, 5.934], [7.702, 2.66, 6.979], [7.386, 6.855, 8.437], [2.968, 9.146, 9.931], [7.171, 6.848, 5.253], [1.344, 3.947, 10.105], [4.915, 5.788, 9.557], [3.194, 1.904, 11.453], [7.787, 3.104, 11.274], [4.254, 10.099, 9.71], [8.407, 6.8, 11.255], [7.054, 9.5, 11.016], [1.708, 10.411, 6.536], [7.702, 8.119, 7.47], [9.097, 1.572, 5.163], [3.57, 5.6, 14.686], [4.107, 6.178, 13.254], [4.488, 10.1, 8.133], [6.295, 1.896, 7.276], [9.741, 1.406, 11.934], [1.975, 1.082, 12.17], [5.653, 8.899, 5.959], [4.717, 10.113, 6.524], [10.487, 3.394, 6.466], [2.565, 3.307, 10.949], [3.613, 7.164, 12.066], [3.923, 6.446, 10.622], [4.311, 5.659, 23.369], [3.445, 7.208, 17.57], [4.733, 5.585, 17.838], [5.75, 9.162, 21.842], [8.674, 10.417, 13.56], [3.417, 3.667, 17.332], [2.211, 6.099, 15.238], [7.413, 0.422, 19.263], [2.161, 7.312, 19.191], [0.918, 0.011, 17.568], [5.961, 2.089, 19.739], [6.217, 5.692, 19.668], [1.87, 5.661, 23.318], [0.5, 2.161, 21.837], [9.562, 9.161, 23.369], [4.635, 0.412, 21.551], [0.777, 7.562, 17.677], [4.806, 2.179, 18.012], [8.525, 9.229, 19.739], [9.884, 7.411, 21.554], [4.439, 8.921, 17.446], [4.636, 7.41, 21.556], [9.633, 5.943, 15.702], [9.886, 3.912, 21.553], [9.932, 9.026, 18.296], [1.87, 2.162, 23.31], [3.22, 9.125, 19.182], [8.416, 3.91, 22.946], [5.753, 2.161, 21.847], [7.337, 3.776, 19.28], [9.562, 5.66, 23.369], [7.155, 7.579, 19.253], [3.564, 0.534, 17.583], [4.635, 3.91, 21.555], [1.911, 0.409, 21.355], [5.933, 7.277, 17.649], [0.501, 5.662, 21.843], [1.87, 9.165, 23.316], [3.163, 3.909, 22.943], [7.12, 2.164, 23.325], [7.163, 3.906, 21.362], [6.328, 0.905, 17.535], [1.99, 3.849, 19.168], [-0.339, 5.758, 17.531], [7.163, 0.416, 21.362], [0.829, 2.104, 19.645], [7.162, 7.411, 21.361], [4.31, 9.16, 23.366], [3.164, 0.409, 22.941], [8.466, 2.084, 19.173], [5.75, 5.66, 21.845], [5.968, 3.868, 17.795], [3.164, 7.409, 22.944], [7.12, 9.164, 23.316], [5.954, 9.233, 19.463], [1.913, 3.912, 21.356], [0.771, 9.179, 19.784], [8.415, 7.41, 22.945], [9.564, 2.16, 23.366], [9.884, 0.41, 21.551], [0.755, 5.698, 19.672], [0.876, 4.136, 17.533], [4.311, 2.158, 23.369], [3.326, 5.478, 19.323], [8.542, 8.822, 14.514], [2.147, 0.463, 19.303], [7.12, 5.662, 23.318], [8.741, 7.341, 18.049], [8.66, 4.622, 18.171], [1.913, 7.41, 21.36], [0.5, 9.161, 21.841], [8.416, 0.41, 22.945], [7.213, 0.014, 16.284], [4.207, 8.581, 12.315], [4.329, 2.035, 12.557], [8.559, -0.239, 17.407], [2.245, 0.23, 16.409], [6.083, 3.98, 13.093], [3.038, 9.31, 15.817], [1.857, 1.716, 15.611], [4.688, 2.21, 15.403], [4.83, 3.084, 13.859], [7.722, 5.581, 12.029], [5.95, 9.337, 15.993], [7.26, 6.726, 15.27], [4.658, 10.236, 13.942], [3.328, 2.192, 19.44], [3.054, 2.957, 15.743], [0.689, 7.801, 14.676], [9.824, 2.242, 16.96]]}, "run_times": ["melt and quench of 2 cells with the learned potential PET-MAD, 64 runs (162 atoms): 2,515 to 5,271 s each on 4 vCPUs (AMD EPYC, Intel Xeon).", "r²SCAN relaxation, 128 runs (162 atoms): 84 to 915 s each on 16 vCPUs (AMD EPYC, Intel Xeon).", "HSE06 single point, 4 runs (162 atoms): 379 to 1,149 s each on 16 vCPUs (AMD EPYC, Intel Xeon)."]}